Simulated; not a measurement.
{"formula": "BaZnIn4", "space_group": "Cmcm", "property": "relaxed structure and formation energy", "method": {"name": "r²SCAN", "program": "dft", "known_error": "On alloys and other crystals with few anions or none in our tests, it missed measured formation enthalpies by 0.05 eV per atom and volumes by 1.5% on average. Its competing phases and elements may have used any of our builds. Put on one zero, their energies agreed within 0.13 meV per atom in nine of ten, but about one magnetic run in fifty ended in another state."}, "notes": ["A learned potential took the relaxation's first steps, and DFT finished it. No distortion of lower symmetry was looked for, except any that an order of spins or orbitals brings, so the crystal may be unstable against one.", "The hull is built from a list of measured and predicted phases of these elements, in the same method. Most of those were relaxed by a learned potential and then loosely by DFT, which in a few left the potential's cell as it was.", "The states at the Fermi level are averaged over about 0.1 eV.", "A label such as In1 counts that element's sites, in the structure's order.", "The formation energy is relative to bcc Ba, hcp Zn and tetragonal In.", "Our list of phases has no other structure of this formula, so none was compared."], "values": {"formation_energy_eV_per_atom": -0.341, "energy_above_hull_meV_per_atom": 93, "cohesive_energy_eV_per_atom": 2.53, "band_gap_eV": 0.0, "states_at_fermi_level_per_eV_per_atom": 0.38, "unenhanced_sommerfeld_coefficient_mJ_per_K2_per_mol_of_atoms": 0.89, "density_g_per_cm3": 6.78, "volume_Å3_per_atom": 27.02, "magnetic_order": "none", "dimensions_of_bonding": 3, "is_polar": false, "nearest_neighbours_Å": {"Zn–In": 2.8, "In–In": 2.97, "Ba–In": 3.45}, "neighbours": {"Ba": "13 In at 3.45 to 3.89 Å and 2 Zn at 3.65 Å", "Zn": "7 In (1 at 2.80, 2 at 2.81 and 4 at 2.91 Å) and 2 Ba at 3.65 Å", "In1": "6 In (4 at 3.30 and 2 at 3.32 Å) and 4 Ba at 3.71 Å", "In2": "1 Zn at 2.80 Å, 8 In (4 at 3.30 and 4 at 3.43 Å) and 3 Ba (1 at 3.45 and 2 at 3.87 Å) [cuboctahedron]", "In3": "3 Zn (1 at 2.81 and 2 at 2.91 Å), 6 In at 2.97 to 3.49 Å and 3 Ba (2 at 3.50 and 1 at 3.89 Å)"}, "lowest_mixture_of_other_formulas": [{"formula": "BaIn4", "space_group": "I4/mmm", "share_of_atoms": 0.684, "formation_energy_eV_per_atom": -0.513, "structure_is_from": "the Materials Project"}, {"formula": "BaZn13", "space_group": "Fm-3c", "share_of_atoms": 0.179, "formation_energy_eV_per_atom": -0.216, "structure_is_from": "the Materials Project"}, {"formula": "BaIn7", "space_group": "P4/mmm", "share_of_atoms": 0.137, "formation_energy_eV_per_atom": -0.326, "structure_is_by_analogy": true}], "energy_above_that_mixture_meV_per_atom": 93}, "structure": {"cell": {"a": 4.743, "b": 18.068, "c": 7.567}, "sites": [["Ba", "4c", 0, 0.3814, 0.25], ["Zn", "4c", 0, 0.7275, 0.25], ["In", "4a", 0, 0, 0], ["In", "4c", 0, 0.5725, 0.25], ["In", "8f", 0, 0.1826, 0.0537]], "relaxed_in": "r²SCAN", "before_relaxation": {"source": "a calculated one from the Alexandria database", "space_group": "Cmcm", "cell": {"a": 4.737, "b": 18.249, "c": 7.742}, "sites": [["Ba", "4c", 0, 0.3811, 0.25], ["Zn", "4c", 0, 0.7294, 0.25], ["In", "4a", 0, 0, 0], ["In", "4c", 0, 0.5731, 0.25], ["In", "8f", 0, 0.1817, 0.0539]]}}, "notes_on_the_results": {"notes": ["No moments survive from a start with parallel spins."]}, "run_times": {"relaxation_and_ground_state": ["The learned potential PET-MAD, first guess at the structure, which DFT may not use (12 atoms): 12 s on 4 vCPUs (AMD EPYC).", "r²SCAN single point, 2 runs (12 atoms): 14 s (135 k-points, light settings) and 16 s (36 k-points, spin-polarised) on 4 vCPUs (AMD EPYC).", "r²SCAN single point, 2 runs (12 atoms): 9 s (135 k-points, spin-polarised, light settings) and 13 s (360 k-points) on 16 vCPUs (AMD EPYC).", "r²SCAN relaxation, 2 runs (12 atoms, 6 steps): 12 s (144 k-points) and 26 s (360 k-points) on 16 vCPUs.", "r²SCAN single point with band energies (12 atoms, 160 k-points, bands at 152 k-points): 14 s on 16 vCPUs (AMD EPYC).", "Together these used 23 vCPU-minutes."]}}